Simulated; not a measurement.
{"formula": "TaW7", "space_group": "P4/mmm", "property": "dilute substitutional solute", "of": {"solute": "Si"}, "method": {"name": "r²SCAN supercell, relaxed in a fixed cell and corrected for its strain", "program": "dft", "known_error": "In pure non-magnetic metals, plain r²SCAN missed 22 measured heats of solution by 0.13 eV on average and up to 0.5, 32 changes of volume by 0.6 Å³ and up to 3.8, with transition metals' the worst, and 18 bindings with a vacancy by 0.07 eV and up to 0.2, and all three heats at saturation were 0.3 to 0.7 eV too high; no compound was checked."}, "notes": ["One atom of Si took the place of one of W or Ta in a supercell of 64 atoms that repeats every 11.0 Å, and the atoms were relaxed in the fixed cell. Each of five unlike sites was calculated.", "An element's sites are numbered in the order in which the structure lists them.", "The values leave out spin–orbit coupling."], "structure": {"cell": {"a": 4.498, "c": 6.374}, "sites": [["Ta", "1a", 0, 0, 0], ["W", "1b", 0, 0, 0.5], ["W", "1c", 0.5, 0.5, 0], ["W", "1d", 0.5, 0.5, 0.5], ["W", "4i", 0, 0.5, 0.2524]], "relaxed_in": "r²SCAN", "starting_structure": "a calculated one from the Open Quantum Materials Database"}, "values": {"replaces": "W", "site": ["W", "1c", 0.5, 0.5, 0], "heat_of_solution_from_its_element_eV": 0.47, "chemical_potential_of_the_replaced_atom_for_that_heat_from_its_element_eV": 0.0, "heat_of_solution_at_saturation_eV": 1.5, "change_of_volume_Å3_per_solute_atom": -3.2}, "ground_state": {"method": "r²SCAN", "program": "dft", "energy_above_hull_meV_per_atom": 2, "magnetic_order": "none"}, "notes_on_the_results": {"notes": ["Its heat of solution on W2 is 0.47 eV, counted from Si (space group Fd-3m). That is for the growth of the host that favours the solute most, with a chemical potential, counted from the element at 0 K, of 0.00 eV for W, in equilibrium with elemental W. The heat would be 0.53 eV on W4, 0.58 eV on Ta, 0.77 eV on W3 and 0.89 eV on W1, in the growth that favours each. At saturation the heat on W2 is 1.50 eV, with chemical potentials, counted from the elements at 0 K, of −1.03 eV for Si and 0.00 eV for W, in equilibrium with elemental W, solid TaW₅ from Alexandria and solid Ta₅Si₃ from the Materials Project. That heat depends on how stable solid TaW₅ really is, for which only a predicted structure was used. The higher the heat at saturation, the less dissolves.", "With the Si on W2, relaxing moves the nearest atoms: 10 W by under 0.01 Å on average; 4 Ta by 0.04 Å inwards. The Si stays on the site, and as nearest neighbours has 10 W at 2.77 to 3.16 Å and 4 Ta at 3.14 Å. By the cell's stress and the host's bulk modulus, each atom of Si would shrink the crystal by 3.2 Å³, or 20% of a mean atom's volume. This state has no moments, and no run started with one on the solute.", "On W4 the Si would change the volume by −2.9 Å³, and has 12 W at 2.74 to 3.24 Å and 2 Ta at 2.79 Å. On Ta it would change the volume by −4.8 Å³, and has 14 W at 2.76 to 3.16 Å. On W3 it would change the volume by −3.0 Å³, and has 14 W at 2.76 to 3.16 Å. On W1 it would change the volume by −3.1 Å³, and has 12 W at 2.75 to 3.16 Å and 2 Ta at 3.15 Å.", "No site between the atoms was calculated. Each cell was relaxed again after the Si had been pushed 0.3 Å off its place, so that no symmetry could hold it. That gained no more than 0.02 eV. A lower form may still have been missed. Zero-point motion and the entropy of vibrations are left out."]}, "run_times": {"this_property": ["Choice of a supercell: 4 s on 16 vCPUs (AMD EPYC).", "r²SCAN single point (8 atoms, 1,536 k-points): 15 s on 4 vCPUs (AMD EPYC 9R45).", "r²SCAN single point, 2 runs (8 atoms, 1,536 k-points): 27 to 29 s each on 4 vCPUs.", "r²SCAN single point, 10 runs (64 atoms): from 40 s (3×3×3 k-mesh, spin-polarised) to 3.4 min (192 k-points) on 16 vCPUs (AMD EPYC), summing to 12 min.", "r²SCAN relaxation in a fixed cell, 15 runs (64 atoms, 3×3×3 k-mesh): from 22 s (4 steps) to 2.2 min (5 steps) on 16 vCPUs, summing to 17 min.", "Together these used 7.7 vCPU-hours.", "Its runs, timed or not, include those on the perfect crystal, but not any shared ones behind its elements' energies and its competing phases."]}}